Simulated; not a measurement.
{"conductor": "Ru (hcp)", "boundary": "(21-31) twin boundary", "disorientation_deg": 32, "guest": "Cl", "series": ["The resistance that guests add to the (21-31) twin boundary of Ru (hcp)", "The resistance that Cl adds to conductors' grain boundaries"], "method": "Landauer transmission at zero bias between two semi-infinite perfect crystals, from plane-wave PAW DFT in our DFT code, in r²SCAN, PBEsol and LAK (the meta-GGA of Lebeda, Aschebrock and Kümmel), all on one structure. The junction's potential comes from a slab of 108 atoms, with about 15 Å or more of each crystal, k-points that span 38 Å or more, a Gaussian smearing of 0.1 eV and no search for lower electronic states. Each crystal's potential comes from a bulk run of its own. The plane waves fade out smoothly around 450 eV in r²SCAN, 390 eV in PBEsol and 570 eV in LAK. The conductance per area, G, is averaged over the electrons' energies at 300 K, with the atoms at rest, and is summed over 428 inequivalent k-points in r²SCAN, which the program refined. With G₁ and G₂ the perfect crystals' ballistic conductances, the specific resistance is 1/G − (1/G₁ + 1/G₂)/2, a formula that takes the arriving electrons' directions to be randomised. 1 fΩ m² is 10⁻¹⁵ Ω m². Those sizes and methods are of the cell with 3.21 guests per nm². The clean boundary has the same cutoffs, in its own repeat.", "structure_found_by": "The clean boundary is flat, ordered and at 0 K. 1,665 trials on interatomic potentials, ranked by the learned potential PET-MAD, proposed its forms. r²SCAN relaxed the best in a periodic bicrystal, whose boundaries are about 12 Å apart, and this is the lowest that ended soundly, or the simplest that ties with it. It was then set between two perfect crystals at r²SCAN's lattice, which were held at the offset of that bicrystal's grains, and r²SCAN relaxed the 18 Å between them again, in a slab with about 7 Å or more of each. At 1.07 guests per nm², a learned potential proposed the guest's sites, r²SCAN relaxed 8 of them, and the lowest sound one was taken. Each denser cell starts from that site in a smaller repeat, with no new search, so it needn't be the lowest form at its coverage, and whether it would form wasn't calculated. Every cell was relaxed as a bicrystal with guests at one of its two boundaries, whose grains could part and slide, and then between perfect crystals as the clean one was. The guests are an ordered array, and not a random one. The dilute guest had no moment over 0.1 μB, so no cell has spin.", "tests": "On 15 ordered grain boundaries in 11 conductors, 25 Å of each crystal in the slab changed the resistance by at most 0.5%. Relaxing a region about 10 Å thicker around each of those boundaries changed its resistance by at most 2%. As a second code, SIESTA with TBtrans repeated 200 of our smaller ordered boundaries in PBEsol, on the same structures and by the same formula. Of those, 95 had a guest, and 183 were drawn at random. It gave no result on 2 more. Our DFT code's whole resistance differed from SIESTA's by a median 1.3%, and by at most 20%. In seven null tests, in which the guest was the host's own atom in a shaken supercell, the resistance came within 1.5% of the clean boundary's, and our margin for a real change is twice that. Without the refined run, what the guests add in the main method moved by a median 0.2% of the clean boundary's resistance, and by at most 3%, in 51 cells of 19 cases. A null test at copper's coherent twin was then 3.6% off, so without that run the margin is 7% at a boundary that reflects under a tenth.", "lab_check": "We found no usable measurement of what a known amount of an impurity adds to a boundary's resistance. On elemental metals' clean boundaries this method missed its lab check, as in earlier studies, since real polycrystals resisted up to several times as much.", "the_dilute_site": {"about": "In r²SCAN, PBEsol and RPBE, on r²SCAN's structures, scaled to each method's lattice, at a fixed length and at 0 K. A negative energy favours the boundary over the guest's lowest site in the bulk. In 20 tests, twice the area moved such an energy by about 0.04 eV on average (3 to 6% of the mean size), and by 0.2 eV at most. The lab check above isn't of these energies.", "sort": "in place of Ru", "distance_from_the_boundary's_plane_A": 0.43, "segregation_energy_eV": {"r²SCAN": -2.43, "PBEsol": -2.29, "RPBE": -2.21}}, "by_coverage": [{"guests_per_nm2": 1.07, "guests'_spacing_along_their_rows_and_between_those_A": [8.9, 10.5], "doubts": ["Some of these results are doubtful; see the notes after them."], "results": {"r²SCAN": {"specific_resistance_fOhm_m2": 0.816, "conductance_per_fOhm_m2": 0.6778, "perfect_crystal's_ballistic_conductance_per_fOhm_m2": 1.52, "percent_of_channels_reflected": 55.3, "program's_estimate_of_the_k_sum's_error_in_the_conductance_percent": 0.8}, "PBEsol": {"specific_resistance_fOhm_m2": 0.817, "conductance_per_fOhm_m2": 0.6763, "perfect_crystal's_ballistic_conductance_per_fOhm_m2": 1.51, "percent_of_channels_reflected": 55.2, "program's_estimate_of_the_k_sum's_error_in_the_conductance_percent": 0.8}, "LAK": {"specific_resistance_fOhm_m2": 0.826, "conductance_per_fOhm_m2": 0.6737, "perfect_crystal's_ballistic_conductance_per_fOhm_m2": 1.52, "percent_of_channels_reflected": 55.7, "program's_estimate_of_the_k_sum's_error_in_the_conductance_percent": 0.9}}, "clean_boundary's_specific_resistance_fOhm_m2": {"r²SCAN": 0.767, "PBEsol": 0.767, "LAK": 0.778}, "added_resistance_fOhm_m2": {"r²SCAN": 0.049, "PBEsol": 0.05, "LAK": 0.048}, "added_as_percent_of_the_clean": {"r²SCAN": 6, "PBEsol": 6, "LAK": 6}, "agreement": "All 3 methods with a value have it raise the resistance, by 6%.", "in_r²SCAN": {"guest's_neighbours_within_1.25_times_its_shortest_bonds_A": {"Ru": [2.36, 2.38, 2.38, 2.69]}, "widening_over_the_clean_boundary_A": 0.05, "grains'_slide_from_the_start_A": 0.02, "largest_change_in_a_distance_under_3.5_A_from_the_start_A": 0.02, "guest's_Bader_charge_e": -0.5}, "notes_on_the_results": {"doubts": ["In r²SCAN and PBEsol and LAK this cell or the clean one lacks the second, refined self-consistent run, so their difference is less sure."]}}, {"guests_per_nm2": 3.21, "guests'_spacing_along_their_rows_and_between_those_A": [5.0, 6.2], "doubts": ["Some of these results are doubtful; see the notes after them."], "results": {"r²SCAN": {"specific_resistance_fOhm_m2": 0.954, "conductance_per_fOhm_m2": 0.6192, "perfect_crystal's_ballistic_conductance_per_fOhm_m2": 1.51, "percent_of_channels_reflected": 59.1, "program's_estimate_of_the_k_sum's_error_in_the_conductance_percent": 0.7}, "PBEsol": {"specific_resistance_fOhm_m2": 0.943, "conductance_per_fOhm_m2": 0.6223, "perfect_crystal's_ballistic_conductance_per_fOhm_m2": 1.51, "percent_of_channels_reflected": 58.7, "program's_estimate_of_the_k_sum's_error_in_the_conductance_percent": 0.7}, "LAK": {"specific_resistance_fOhm_m2": 0.975, "conductance_per_fOhm_m2": 0.6117, "perfect_crystal's_ballistic_conductance_per_fOhm_m2": 1.52, "percent_of_channels_reflected": 59.6, "program's_estimate_of_the_k_sum's_error_in_the_conductance_percent": 0.7}}, "clean_boundary's_specific_resistance_fOhm_m2": {"r²SCAN": 0.767, "PBEsol": 0.767, "LAK": 0.778}, "added_resistance_fOhm_m2": {"r²SCAN": 0.187, "PBEsol": 0.176, "LAK": 0.197}, "added_as_percent_of_the_clean": {"r²SCAN": 24, "PBEsol": 23, "LAK": 25}, "agreement": "All 3 methods with a value have it raise the resistance, by 23% to 25%.", "in_r²SCAN": {"guest's_neighbours_within_1.25_times_its_shortest_bonds_A": {"Ru": [2.33, 2.35, 2.38, 2.86]}, "widening_over_the_clean_boundary_A": 0.16, "grains'_slide_from_the_start_A": 0.2, "largest_change_in_a_distance_under_3.5_A_from_the_start_A": 0.17, "guest's_Bader_charge_e": -0.49}, "notes_on_the_results": {"doubts": ["In r²SCAN and PBEsol and LAK this cell or the clean one lacks the second, refined self-consistent run, so their difference is less sure."]}}], "the_boundary": {"about": "In r²SCAN, for the clean boundary in the periodic bicrystal. A bond joins atoms within 3.24 Å. An atom is disturbed if its neighbours lie, as a root mean square, over a tenth of the shortest bond from their places in either grain.", "lattice_constants_A": [2.704, 2.704, 4.262], "energy_J_m2": 1.965, "excess_volume_A3_per_A2": 0.3, "repeat's_area_A2": 31.1, "the_boundary's_plane_is": "no mirror or glide plane", "disturbed_atoms_per_nm2": 35.3, "net_bonds_missing_per_nm2": 22.5, "shortest_distances_A": {"bicrystal": {"Ru–Ru": 2.33}, "bulk": {"Ru–Ru": 2.64}}}, "structure_at_3.21_guests_per_nm2": {"guest's_place_among_the_atoms_between_counted_from_0": 20, "repeat_in_the_plane_A": [[5.0477, 0.0, 0.0], [-1.4262, 6.1701, 0.0]], "lower_crystal": {"fills_the_heights_below_A": 3.78, "vectors_A": [[5.0477, 0.0, 0.0], [-1.4262, 6.1701, 0.0], [1.4486, 2.1125, 0.8666]], "atoms_A": [["Ru", -0.53, 2.922, 6.018], ["Ru", -3.054, 2.626, 6.741]]}, "atoms_between_A": [["Ru", 1.268, 2.462, 4.143], ["Ru", 0.198, 4.869, 4.288], ["Ru", 2.721, 4.571, 5.011], ["Ru", 3.072, 0.807, 5.151], ["Ru", 0.547, 0.513, 5.872], ["Ru", -0.529, 2.926, 6.018], ["Ru", 1.997, 2.625, 6.734], ["Ru", 0.922, 5.035, 6.883], ["Ru", 3.442, 4.749, 7.629], ["Ru", 3.807, 0.982, 7.758], ["Ru", 1.281, 0.675, 8.486], ["Ru", 0.186, 3.089, 8.601], ["Ru", 2.718, 2.788, 9.333], ["Ru", 1.617, 5.173, 9.524], ["Ru", -0.908, 4.905, 10.2], ["Ru", 4.494, 1.135, 10.307], ["Ru", 2.001, 0.885, 11.034], ["Ru", 0.929, 3.279, 11.131], ["Ru", 3.406, 2.927, 11.973], ["Ru", 2.407, 5.426, 12.147], ["Cl", 0.733, 0.283, 12.92], ["Ru", 0.776, 3.621, 13.496], ["Ru", 4.272, 1.587, 14.21], ["Ru", 3.275, 3.987, 14.223], ["Ru", 1.801, 1.883, 15.031], ["Ru", 1.467, 5.593, 15.108], ["Ru", -1.103, 5.925, 15.904], ["Ru", -0.013, 3.525, 16.041], ["Ru", 2.511, 3.797, 16.723], ["Ru", 3.608, 1.414, 16.869], ["Ru", 1.093, 1.7, 17.59], ["Ru", 0.737, 5.465, 17.734], ["Ru", 3.257, 5.769, 18.443], ["Ru", -0.714, 3.346, 18.609], ["Ru", 1.807, 3.65, 19.342], ["Ru", 2.887, 1.238, 19.474], ["Ru", 0.361, 1.537, 20.199], ["Ru", 0.006, 5.296, 20.338], ["Ru", 2.532, 5.593, 21.062], ["Ru", 3.604, 3.189, 21.211]], "upper_crystal": {"fills_the_heights_above_A": 21.568, "vectors_A": [[-5.0477, 0.0, 0.0], [1.4262, -6.1701, 0.0], [-1.4486, -2.1125, 0.8666]], "atoms_A": [["Ru", 4.331, 3.351, 18.607], ["Ru", 6.855, 3.647, 19.33]]}}, "run_times": ["r²SCAN relaxation between two leads, in our DFT code (72 atoms): 11 s on one H200.", "r²SCAN relaxation of a bicrystal and its third vector, in our DFT code, 2 runs (168 atoms): 271 to 310 s each on 32 vCPUs (AMD EPYC, AMD EPYC 9755).", "r²SCAN relaxation between two leads, in our DFT code, 2 runs (72 to 216 atoms): 15 to 29 s each on one H100.", "r²SCAN transmission in our DFT code, 2 runs (108 to 324 atoms): 89 to 478 s each on one H100.", "PBEsol transmission in our DFT code, 2 runs (108 to 324 atoms): 74 to 499 s each on one H100.", "LAK transmission in our DFT code, 2 runs (108 to 324 atoms): 92 to 652 s each on one H100.", "r²SCAN transmission in our DFT code (108 atoms): 1,850 s on 32 vCPUs (AMD EPYC 9755).", "PBEsol transmission in our DFT code (108 atoms): 1,649 s on 32 vCPUs (AMD EPYC 9755).", "LAK transmission in our DFT code (108 atoms): 2,725 s on 32 vCPUs (AMD EPYC 9755).", "r²SCAN relaxation of a bicrystal and its third vector, in our DFT code, 2 runs (56 atoms): 125 to 165 s each on 16 vCPUs (Intel Xeon, Intel Xeon 6975P-C)."]}